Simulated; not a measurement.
{"formula": "Ta2MnRu", "space_group": "P4/mmm", "property": "optical response and colour of a metal", "method": {"name": "r²SCAN", "program": "dft", "known_error": "In our tests on 21 metals, its reflectance near 633 nm missed the measured one by 4 percentage points in the median, but by 19 to 28 in copper, TiN and AuAl₂, and in an earlier test by 38 in VN."}, "notes": ["The spectrum is that of independent particles, without local fields or spin–orbit coupling. The free electrons' damping isn't calculated, but taken as 0.1 eV. The transitions between bands are smeared by 0.1 eV, and their lifetimes, which would smooth peaks and dips, are left out.", "A reflectance is a flat surface's at normal incidence, and the colour is that of its mirror reflection in daylight. They and ε are means over polarisations. The film is free-standing and has that mean ε, and the sunlight is AM1.5G. The sphere is far smaller than the wavelength, and a value for a range is a mean over photon energy.", "The lowest plasmon is taken as the first energy at which ε₁ rises through zero with an ε₂ under 2, or under 5 if that zero is sharp. The strongest peak of energy loss can lie far higher. Over 8 eV ε₁ often grazes zero, so the plasmon can be many eV wide, and another zero could have counted. Its energy hasn't been tested against measurement."], "structure": {"cell": {"a": 4.38, "c": 3.118}, "sites": [["Ta", "2e", 0, 0.5, 0.5], ["Mn", "1a", 0, 0, 0], ["Ru", "1c", 0.5, 0.5, 0]], "relaxed_in": "r²SCAN", "starting_structure": "a calculated one from the Alexandria database"}, "values": {"unscreened_plasma_energy_of_free_electrons_eV": 5.01, "least_unscreened_plasma_energy_over_polarisations_eV": 4.96, "polarisation_of_plasmon_and_onset": "none, as they are those of the mean ε", "lowest_plasmon_eV": 23.08, "interband_onset_eV": null, "reflectance_percent": {"450 nm": 57, "550 nm": 56, "633 nm": 54, "650 nm": 53}, "permittivity_at_633_nm": {"ε1": 18, "ε2": 27}, "interband_ε2": {"0.5 eV": 53, "0.75 eV": 28, "1 eV": 18, "1.25 eV": 17, "1.5 eV": 19, "2 eV": 27, "3 eV": 26, "5 eV": 15}, "colour_CIELAB": {"L*": 80, "a*": -3, "b*": -1, "C*": 3}, "sunlight_absorbed_by_an_opaque_piece_percent": 44, "daylight_through_a_10_nm_film_percent": 13, "width_of_hyperbolic_range_eV": 0.0, "absorption_of_a_small_sphere_in_water_um2_per_um3": {"400 to 700 nm": 7.6, "700 to 1350 nm": 5.0}, "mean_interband_ε2_from_800_to_2500_nm": 24}, "ground_state": {"method": "r²SCAN", "program": "dft", "energy_above_hull_meV_per_atom": 59, "magnetic_order": "none"}, "notes_on_the_results": {"notes": ["The free electrons' plasma energy is 5.01 eV (5.0 across c and 5.1 along c). The mean ε₁ first rises through zero at 1.09 eV, but with an ε₂ of 18 that is too damped to count as a plasmon. The lowest zero that is sharp, or has little loss, is the plasmon at 23.08 eV.", "Up to 8 eV, the mean ε₂ of the transitions between bands has a local peak of 34 at 2.4 eV. It is already over 1 at 0.3 eV, the lowest energy that is looked at, so no onset is given. A clear window, in which it stays under 1 just above the plasmon, is looked for only where the plasmon lies under 5 eV.", "At 633 nm, depending on the polarisation, it reflects 54% across c and 52% along c, a contrast of 3 points by the unrounded values.", "Between 0.5 and 5 eV, a small sphere of it in water absorbs with its most prominent peak at 1.10 eV, where its cross-section for each volume is 6.2 μm² per μm³ and ε is −1.1 + 18i for the polarisation that absorbs most. By 5 eV that cross-section has risen further, to 35. The sphere's plasmon needs ε₁ near −3.5 and a small ε₂.", "From 4.99 eV to 5.11 eV, ε₁ is negative for one polarisation and positive for another, and that is the widest of several such stretches. But to count as hyperbolic it has to be larger in size than ε₂ in both, and no such range is 0.05 eV wide. Within that stretch it comes nearest at 5.04 eV, where ε is −2.5 + 15i across c and 0.28 + 17i along c."]}, "run_times": {"this_property": ["r²SCAN single point with independent-particle optics (4 atoms, 980 k-points, 490-point k-mesh for the optics, 70 bands, k·p interpolation between the k-points): 59 s on 4 vCPUs (Intel Xeon)."]}}